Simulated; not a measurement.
{"property": "binding of a point defect to a dislocation", "host": "GaN", "host_structure": "wurtzite", "dislocation": "threading edge (a-type) dislocation", "burgers_vector": "1/3⟨11-20⟩, 3.18 Å long", "line": "[0001]", "glide_plane": "{1-100}", "form": "8 ring (rings as seen along the line), which in r²SCAN lies 0.12 eV/Å above the lowest form found", "defect": "N vacancy", "series": ["Substitutes for N, and its vacancy, at the threading edge (a-type) dislocation (8 ring) in GaN, by defect", "N vacancy at the dislocations of GaN, by dislocation"], "definition": "The defect's energy in the perfect crystal less that at its best place found at the core, each over the same cell without it, so that a positive value means attraction. The defect is defined by the atoms added and removed, and may take any shape. The main value has the Fermi level at the middle of each method's own gap, and on each side the charge that HSE06 makes stable there, among those found. The cores' own bands keep their filling.", "cell": "A periodic cell of 680 atoms, 10.4 Å long along the line, has two straight dislocations of opposite sign. Each lies 18 Å from the nearest other, and the cell was strained to cancel its mean stress, except along the line. One dislocation takes the defect.", "method": "Plane-wave PAW DFT in our DFT code, at 0 K, with no vibrations or spin–orbit coupling. Every run has a cutoff of 330 eV (the middle of its fade, and below the program's default for many elements) and Gaussian smearing of 0.01 eV. r²SCAN relaxed the structures, at its own lattice. The values in HSE06 and a dielectric-dependent r²SCAN hybrid (18.4% exact exchange, which is 1/ε∞ in r²SCAN) are single points on those. Each supercell's energy follows our DFT code's search for lower electronic states, magnetic ones included. The reference is a perfect supercell of 672 atoms with the same length along the line. Forces are under 0.02 eV/Å, at the k-point (¼, ¼, ¼). Charged cells have Kumagai and Oba's correction, with r²SCAN's static permittivity (a mean of 9.9), and the two cells are aligned by the potential at the atoms farthest from the cores. A charge counts only where our own test finds its carriers bound to the defect, and not spread through the cell or along a core. A carrier that only a hybrid's own relaxation would trap is missed.", "search": "At the core the learned potential PET-MAD made 60 relaxations, from unlike sites and from random leaps. At each charge of the main search another learned potential relaxed 40 starts. In 156 more in all, a neighbour had filled the vacancy. DFT relaxed 40 structures: the lowest of those and some sites picked for their strain or bonding, and at other charges its own lowest and some with a bond opened. The perfect crystal was searched likewise, with 7 in DFT.", "known_errors": "This kind of calculation missed its small check against measurements. In Si, r²SCAN binds neutral O 44% and neutral B 90% more strongly than measured, and neutral Au 53% more weakly, though measurements average over sites. A weaker check of sites, mostly against images of nitride alloys, passed with 9 of 10: in eight cases in GaN, AlN and diamond (four from one experiment) r²SCAN puts the solute on the observed side of the core, as its size alone would, and in GaN it picks the dislocation that gathers more Al, but not the one that gathers more Mg. Binding energies in other hosts, and the charge levels, are unchecked. In 15 repeats, a cell with 1.8 times the atoms changed r²SCAN's binding by 0.025 eV (3%) on average, and by up to 0.08 eV (20%) for a charged dopant in GaAs. In 5, a longer line changed it by 0.016 eV (1%) on average. In 29 random cases, two searches from different seeds, one twice as wide and neither with exchanges of atoms, gave main values within 0.05 eV in 25. For a vacancy and an interstitial in SiC they differed by 0.6 and 0.7 eV (19 and 66%). In 6 cases the energy at some charge differed by over 0.1 eV, so the other charges and the levels are less sure. On 67 bindings in 14 semiconductors, r²SCAN in VASP differed by 0.024 eV (2%) on average, and at most by 0.18 eV (43%), for Cu in InP. That leaves out five in which VASP ended in another spin state, and those in which it gave no value. In 58 tests of r²SCAN, PBEsol and RPBE on small cells, these settings gave forces within 0.5% of those at 600 eV with the default cores.", "doubts": ["Some of these results are doubtful; see the notes after them."], "charge": {"at_the_core": 1, "in_the_perfect_crystal": 1}, "binding_energy_eV": {"HSE06": 3.08, "dielectric-dependent r²SCAN hybrid": 3.51}, "by_charge": {"+3": {"r²SCAN at the core": "2 N + 4 Ga at 2.25–2.66 Å from the defect's middle, 0.0 μB, but not stable while the clean core is neutral, so the core itself may hold these carriers", "r²SCAN in the perfect crystal": "4 Ga at 2.37–2.39 Å from the defect's middle, 0.0 μB, and metastable, as freeing carriers to a band gains 0.22 eV"}, "+2": {"r²SCAN at the core": "3 N + 5 Ga at 2.25–2.79 Å from the defect's middle, 1.0 μB, but not stable while the clean core is neutral, so the core itself may hold these carriers", "r²SCAN in the perfect crystal": "4 Ga at 2.15–2.18 Å from the defect's middle, 1.0 μB, and metastable, as freeing carriers to a band gains 0.13 eV"}, "+1": {"r²SCAN at the core": "3 Ga at 1.60–1.87 Å from the defect's middle, 0.0 μB", "r²SCAN in the perfect crystal": "4 Ga at 1.96–1.98 Å from the defect's middle, 0.0 μB", "binding_eV": {"HSE06": 3.08}}, "0": {"r²SCAN at the core": "3 Ga at 1.66–1.83 Å from the defect's middle, 1.0 μB", "r²SCAN in the perfect crystal": "4 Ga at 1.86–1.90 Å from the defect's middle, 1.0 μB, and metastable, as freeing carriers to a band gains 0.07 eV"}, "−1": {"r²SCAN at the core": "3 Ga at 1.67–2.13 Å from the defect's middle, 0.0 μB", "r²SCAN in the perfect crystal": "not calculated"}, "−2": {"r²SCAN at the core": "2 Ga at 1.77–1.78 Å from the defect's middle, 1.0 μB, but not stable while the clean core is neutral, so the core itself may hold these carriers", "r²SCAN in the perfect crystal": "not calculated"}, "−3": {"r²SCAN at the core": "2 Ga at 1.82–1.85 Å from the defect's middle, 0.0 μB, but not stable while the clean core is neutral, so the core itself may hold these carriers", "r²SCAN in the perfect crystal": "not calculated"}}, "charge_levels": {"about": "Transitions between the charges that count, in eV above the perfect crystal's valence edge, so with no shallow, hydrogen-like ones. HSE06 has only the charges that r²SCAN makes stable in or near its gap, at the core or in the crystal. The core's are given only within the window in which the clean core stays neutral, as judged by the clean array's bands and by opening or forming a bond to trap two carriers, with like trials of one. Here it's narrowed by a deeper trap, which separate runs found by relaxing a guest's charged form without the guest.", "r²SCAN": {"crystal's_gap": 2.37, "in_the_perfect_crystal": "none found", "window": [0.5, 2.03], "at_the_core": {"+1/0": 1.23, "0/−1": 1.25}}, "HSE06": {"crystal's_gap": 3.21, "in_the_perfect_crystal": {"+3/+1": 0.42, "+1/0": 3.1}, "window": [0.65, 2.76], "at_the_core": {"+1/−1": 1.81}}}, "by_place": {"about": "r²SCAN's binding at each unlike place that it relaxed, with the charge +1 there and in the perfect crystal. It leaves out 1 where the defect didn't hold that charge or the other dislocation changed, which may be lower. ", "columns": ["x from the core's middle (Å)", "y", "the clean site's volume (% over the crystal's)", "nearest atoms", "binding (eV)"], "rows": [[0.0, -0.3, 4.4, "3 Ga at 1.60–1.87 Å from the defect's middle"], [-0.1, -0.4, 4.4, "3 Ga at 1.62–1.78 Å from the defect's middle", 2.85], [13.5, -0.6, -0.8, "4 Ga at 1.93–1.98 Å from the defect's middle", 0.05, "between the dislocations"]]}, "structures_in_r²SCAN": {"about": "Of the main states. Atoms are given in Å from the middle of the defect, with z along the line, and at the core y normal to {1-100}. The crystal's nearest neighbours are 1.95 Å apart.", "clean_core": {"period_ang": 5.18, "in_5.18_ang_of_line": {"rings_of_3_4_5_or_7_atoms": {}, "atoms_without_their_four_usual_neighbours": {"Ga bonded to 3 N": 1, "N bonded to 3 Ga": 1}}, "shortest_and_longest_bonds_ang": {"Ga–N": [1.82, 2.22]}, "least_and_greatest_bond_angle_deg": [90, 129]}, "at_the_core": {"ang_from_the_core's_middle": 0.3, "side": "level with its middle", "clean_site's_Voronoi_volume_percent_over_the_crystal's": 4.4, "clean_site's_neighbours": {"Ga": 3}, "electron's_potential_energy_at_the_clean_site_over_the_far_atoms'_eV": 0.89, "nearest_atoms": "3 Ga at 1.60–1.87 Å from the defect's middle", "ang_off_its_site": 0.08, "host_atoms_that_moved_over_0.3_bonds": 5, "moment_added_to_the_cell_muB": 0.0, "charge_correction_eV": 0.05, "atoms": ["Ga 0.06 -0.44 -1.54", "Ga -1.34 -0.97 0.66", "Ga 1.36 -1.09 0.66", "N -2.66 0.24 0.05", "N 2.73 0.05 0.02", "N -0.55 2.78 0.04", "N -1.43 -0.98 -2.53", "N -1.41 -0.95 2.57", "Ga -2.25 2.06 0.68", "N -1.46 -2.78 0.03", "N 1.48 -1.13 -2.54", "N 1.47 -1.10 2.56", "Ga 2.54 1.75 0.83", "N 1.48 -2.88 0.02", "Ga -2.75 0.24 -1.89", "Ga 2.82 0.07 -1.92", "Ga 0.08 -0.28 3.48"]}, "in_the_perfect_crystal": {"nearest_atoms": "4 Ga at 1.96–1.98 Å from the defect's middle", "ang_off_its_site": 0.0, "host_atoms_that_moved_over_0.3_bonds": 0, "moment_added_to_the_cell_muB": 0.0, "charge_correction_eV": 0.06, "atoms": ["Ga -1.60 0.92 0.65", "Ga 0.00 -1.85 0.65", "Ga 1.60 0.93 0.65", "Ga 0.00 0.00 -1.98", "N 1.59 0.92 -2.57", "N 0.00 -1.83 -2.57", "N -1.59 0.92 -2.57", "N -1.58 2.74 0.00", "N 1.58 -2.74 0.00", "N -3.16 0.00 0.00", "N 3.16 0.00 0.00", "N 1.58 2.74 0.00", "N -1.58 -2.74 0.00", "N -1.58 0.91 2.59", "N 0.00 -1.82 2.59", "N 1.58 0.91 2.59", "Ga 0.00 0.00 3.25"]}}, "notes_on_the_results": {"doubts": ["Atoms over two bonds from the defect moved by up to 0.7 Å, so the core has shifted or been rebuilt, and the value holds for one defect in each 10 Å of line.", "This form of the core is metastable, and its atoms have moved, so part of the binding may be its own fall towards a lower form."]}, "run_times": ["r²SCAN relaxation of the host alone in the dipole's cell, with a search for lower electronic states, in our DFT code (680 atoms): 1,029 s on 32 vCPUs (AMD EPYC).", "a search of a defect's sites and shapes, with the learned potential PET-MAD, 2 runs (672 to 680 atoms): 134 to 233 s each on 16 vCPUs (Intel Xeon).", "r²SCAN relaxation of the defect in the dipole's cell, with a search for lower electronic states, in our DFT code, 40 runs (679 atoms): 39 to 366 s each on one H100.", "relaxations with a learned potential, and not DFT, 21 runs (671 to 679 atoms): 5 to 26 s each on one shared H100.", "HSE06 single point of the defect in the dipole's cell, with a search for lower electronic states, in our DFT code, 5 runs (679 atoms): 85 to 90 s each on one H100.", "HSE06 single point of the host alone in the dipole's cell, with a search for lower electronic states, in our DFT code (680 atoms): 77 s on one H200.", "r²SCAN relaxation of carriers that the clean core traps, in the dipole's cell, with a search for lower electronic states, in our DFT code, 2 runs (680 atoms): 3,060 to 13,334 s each on 32 vCPUs (AMD EPYC).", "r²SCAN relaxation of carriers that the clean core traps, in the dipole's cell, with a search for lower electronic states, in our DFT code, 7 runs (680 atoms): 47 to 89 s each on one H100.", "r²SCAN relaxation of the host after the guest has left, in the dipole's cell, with a search for lower electronic states, in our DFT code (680 atoms): 53 s on one H100.", "HSE06 single point of carriers that the clean core traps, in the dipole's cell, with a search for lower electronic states, in our DFT code (680 atoms): 86 s on one H100.", "dielectric-dependent r²SCAN hybrid single point of the defect in the dipole's cell, with a search for lower electronic states, in our DFT code (679 atoms): 112 s on one H100.", "dielectric-dependent r²SCAN hybrid single point of the host alone in the dipole's cell, with a search for lower electronic states, in our DFT code (680 atoms): 110 s on one H100.", "r²SCAN relaxation of the host alone in the perfect supercell, with a search for lower electronic states, in our DFT code (672 atoms): 531 s on 32 vCPUs (AMD EPYC).", "r²SCAN relaxation of the defect in the perfect supercell, with a search for lower electronic states, in our DFT code, 7 runs (671 atoms): 38 to 146 s each on one H100.", "HSE06 single point of the defect in the perfect supercell, with a search for lower electronic states, in our DFT code, 3 runs (671 atoms): 81 to 84 s each on one H100.", "HSE06 single point of the host alone in the perfect supercell, with a search for lower electronic states, in our DFT code (672 atoms): 81 s on one H100.", "dielectric-dependent r²SCAN hybrid single point of the defect in the perfect supercell, with a search for lower electronic states, in our DFT code (671 atoms): 106 s on one H100.", "dielectric-dependent r²SCAN hybrid single point of the host alone in the perfect supercell, with a search for lower electronic states, in our DFT code (672 atoms): 99 s on one H200."]}